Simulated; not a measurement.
{"material": "amorphous SiO₂/largely crystalline HfO₂ with an oxide layer of 50% Pa and 50% Ta, at 3.6×10¹⁴ cations/cm²", "family": "thinner and thicker dipole layers between amorphous silica and largely crystalline hafnia", "design": {"dopant": "Ta", "codopant": "Pa", "share": 50, "cations": 4}, "added_cations_1e14_per_cm2": {"Pa": 1.81, "Ta": 1.81}, "method": "Learned potentials made this structure. NEP89 quenched the two films, and PET-MAD relaxed them, and then, with every mass set to 25 u, melted the middle of the stack at 5000 K, held it at 3200 K for 4.5 ps, cooled it to 1400 K in 9 ps and then to 100 K, and relaxed it. r²SCAN at 500 eV (PAW, Γ point, dipole correction) then relaxed it for up to 12 steps, towards 0.12 eV/Å. Atoms tagged 0 stayed where the potentials put them, and those tagged 2 moved as one body. The undoped stacks' and crystalline oxides' values were calculated beforehand in the DFT code, with the same PAW files. A threshold shift is the vacuum step of a blank, which is the same stack with a layer of HfO₂, less this stack's. The blank's layer has as many cations as this one. What HSE06 adds to the blank is taken from a blank with eight. No cell was tested for whether bonds still join the silica to the hafnia.", "check_against_measurements": "At this dose the method failed its check. With La, Al and Y, mean shifts from the blank were 0.165 V off, where predicting no shift gives 0.166, though the three came out in the measured order. From the stack with no layer, which wasn't the check's zero, they were 0.05 V off. The measured values were interpolated or scaled from other doses, and the other elements and quantities are unchecked at this one. No measured shift was compared for Pa. Measured with Ta alone, in other stacks: about +0.1 V from a cap of unknown dose (Sato et al., VLSI Symposium 2008).", "limits": "There is no silicon channel, gate metal or fixed charge, and the layer was put at the interface by hand. The potentials have no explicit long-range electrostatics. PET-MAD's energies favour large dipoles more than r²SCAN's do, so it probably exaggerates differences between layers. The slab's free faces can set its gap. The melt's height is fixed by an assumed volume for each oxide, which the added thickness mostly repeats.", "note": "This is one small glass. Its step scatters from glass to glass by 0.6 to 1.2 V, depending on the layer, so only the mean of many is a prediction. A state's shares are as the DFT code divides it among the atoms, and another division would give other shares.", "zero_of_the_shifts": "The blank only adds HfO₂ to HfO₂, which should shift nothing, yet its vacuum step lies 0.21 ± 0.05 V from that of the stack with no layer, for an unknown cause. So the zero of these shifts is unsure by about that much, and those from the blank were mostly more negative than the measured ones.", "threshold_shift_of_all_cells_V": {"mean": -0.216, "standard_error": 0.064, "cells": 125, "mean_from_the_stack_with_no_layer": -0.003}, "r2SCAN": {"vacuum_step_hafnia_less_silica_eV": -1.604, "slab_gap_eV": 3.289, "highest_filled_state_shares": {"Si": 0.0, "O": 0.95, "Hf": 0.04, "Pa": 0.01, "Ta": 0.0}, "lowest_empty_state_shares": {"Si": 0.0, "O": 0.11, "Hf": 0.01, "Pa": 0.87, "Ta": 0.0}, "threshold_shift_V": -0.354, "largest_force_left_eV_per_angstrom": 0.113, "dopants": {"Pa": {"effective_coordination_number": 5.19, "oxygen_bond_angstrom": 2.16, "share_of_its_oxygens_on_Si": 0.46, "share_of_its_oxygens_on_Hf": 0.77}, "Ta": {"effective_coordination_number": 4.65, "oxygen_bond_angstrom": 1.906, "share_of_its_oxygens_on_Si": 0.3, "share_of_its_oxygens_on_Hf": 0.7}}, "Si_O_Si_bridges": 41, "oxygens_on_one_Si": 14, "O_O_bonds": 0}, "structure_from_the_learned_potentials": {"cell_angstrom": [10.5, 10.5, 28.0], "elements": "Si Si Si O Si O Si O O O O Si Si Si Si O O Si O Si Si O O Si O Si O O Si O O Si O Si O Si Si O Si Si Si O O O O O O O O Si O O O O Si O O O O O O O O O O O O O O O O O O Hf Hf O O O O O O O O O Hf O O O O O O O O Hf O O O Hf O Hf O O Hf O Hf Hf Hf O O O Hf O O Hf Hf O O Hf O O Hf Hf O O O Hf Hf O O Hf Hf O Hf O O O O Hf Hf O O Hf O O O O O O Pa O O O O O Ta Ta O Pa", "tags": "10111100011101110101110110100110100001000111000001010100100100000101011121111211211122212221211122121122112222222211222211212111121121211212122111111111111111", "positions_angstrom": [[4.254, 7.234, 10.414], [4.583, 10.281, 6.121], [8.422, 8.094, 11.87], [6.282, 0.857, 10.54], [8.588, 4.151, 15.52], [9.024, 7.431, 10.509], [7.96, 3.932, 8.507], [3.571, 0.845, 5.363], [2.392, 4.998, 7.625], [0.643, 3.59, 14.553], [5.662, 7.017, 9.606], [5.76, 3.422, 13.03], [2.43, 1.911, 5.88], [1.938, 8.753, 11.081], [4.957, 1.827, 10.434], [3.558, 0.948, 10.133], [4.439, 0.126, 7.724], [0.684, 3.539, 12.94], [9.932, 1.533, 7.379], [8.368, 3.459, 11.679], [7.838, 0.622, 10.981], [4.517, 6.902, 11.981], [4.771, 2.489, 8.902], [1.196, 0.647, 12.965], [3.16, 6.259, 9.706], [3.667, 1.329, 8.526], [3.448, 8.669, 10.419], [2.744, 3.464, 5.452], [8.448, 7.494, 6.678], [6.053, 2.275, 14.129], [1.174, 2.124, 12.348], [3.612, 7.319, 6.408], [1.773, 4.58, 12.324], [7.721, 10.218, 5.94], [0.664, 5.128, 5.759], [2.115, 6.365, 8.457], [6.062, 6.389, 8.147], [4.586, 9.591, 16.893], [2.249, 4.91, 6.0], [8.604, 1.15, 8.233], [9.87, 1.815, 5.776], [4.952, 2.811, 11.717], [0.759, 8.694, 9.925], [7.13, 4.107, 12.476], [9.361, 3.34, 5.438], [0.924, 1.578, 5.311], [7.606, 2.42, 8.048], [9.434, 7.773, 7.956], [8.337, 8.736, 5.638], [10.186, 7.584, 9.381], [4.711, 6.505, 7.286], [8.225, 1.843, 11.974], [7.852, 10.403, 7.552], [8.149, 9.703, 11.65], [9.651, 4.77, 6.182], [9.295, 4.494, 7.754], [0.632, 6.297, 9.095], [6.132, 10.405, 5.594], [3.072, 6.178, 5.352], [3.1, 4.843, 15.435], [4.128, 8.732, 5.822], [7.008, 7.414, 7.372], [8.808, 6.131, 5.848], [6.715, 4.896, 8.136], [2.352, 7.602, 7.418], [8.496, 2.542, 15.14], [8.712, 0.802, 5.196], [8.978, 5.515, 14.746], [2.51, 1.845, 7.507], [8.885, 0.776, 9.752], [7.028, 7.503, 12.362], [8.251, 3.85, 10.107], [8.559, 1.676, 22.73], [3.018, 6.792, 18.68], [8.213, 0.315, 18.416], [10.164, 0.379, 13.452], [4.082, 7.125, 14.529], [8.528, 3.426, 20.776], [4.287, 1.474, 19.044], [4.965, 4.65, 13.751], [0.874, 8.662, 22.804], [4.356, 1.571, 15.978], [7.386, 2.332, 18.139], [1.576, 5.956, 17.705], [4.683, 5.164, 21.26], [8.562, 8.668, 22.74], [8.526, 10.415, 20.784], [2.014, 8.616, 18.658], [5.803, 3.417, 20.964], [3.313, 1.668, 22.742], [8.531, 6.926, 20.775], [7.399, 8.978, 18.365], [0.558, 6.92, 20.975], [3.665, 3.32, 18.521], [9.648, 7.348, 16.841], [9.561, 5.275, 19.188], [3.314, 8.659, 22.73], [7.272, 6.917, 22.356], [2.163, 10.34, 16.897], [9.939, 5.172, 21.262], [6.315, 7.186, 15.548], [9.643, 0.093, 17.057], [7.267, 3.421, 22.356], [3.279, 6.897, 20.782], [8.682, 7.057, 18.638], [6.266, 2.359, 16.151], [9.939, 8.667, 21.273], [3.273, 10.421, 20.786], [3.274, 3.408, 20.776], [3.312, 5.155, 22.736], [9.939, 1.669, 21.268], [0.872, 1.67, 22.799], [0.869, 5.17, 22.794], [7.27, 10.419, 22.364], [5.795, 8.088, 13.798], [6.991, 4.342, 15.865], [0.551, 3.419, 20.978], [2.023, 10.415, 22.374], [6.123, 8.665, 22.788], [0.552, 10.417, 20.99], [8.956, 3.405, 18.664], [5.062, 5.402, 15.762], [6.118, 5.168, 22.786], [2.164, 0.586, 14.257], [8.559, 5.176, 22.727], [1.336, 4.528, 16.265], [5.893, 8.009, 17.417], [1.702, 10.136, 11.848], [4.59, 8.516, 19.143], [2.022, 6.911, 22.367], [3.446, 10.104, 18.538], [9.858, 8.756, 19.084], [4.682, 1.669, 21.266], [1.989, 3.184, 17.579], [6.12, 1.674, 22.789], [9.746, 1.684, 19.156], [4.656, 9.73, 14.113], [4.69, 8.663, 21.264], [0.446, 9.062, 17.322], [5.798, 10.418, 20.98], [1.826, 7.552, 12.168], [2.023, 3.415, 22.365], [5.804, 6.914, 20.966], [4.13, 5.136, 19.234], [9.605, 4.091, 16.827], [0.1, 8.983, 15.285], [7.472, 9.305, 14.416], [4.308, 6.713, 17.166], [8.701, 0.302, 14.89], [7.155, 0.52, 16.507], [9.755, 3.956, 12.292], [1.061, 6.364, 14.826], [6.945, 6.42, 18.092], [4.984, 3.76, 17.077], [3.568, 0.053, 15.406], [9.946, 7.212, 14.811], [9.504, 7.803, 13.069], [2.891, 6.02, 13.282]]}, "structure_after_r2SCAN": {"cell_angstrom": [10.5, 10.5, 28.0], "elements": "Si Si Si O Si O Si O O O O Si Si Si Si O O Si O Si Si O O Si O Si O O Si O O Si O Si O Si Si O Si Si Si O O O O O O O O Si O O O O Si O O O O O O O O O O O O O O O O O O Hf Hf O O O O O O O O O Hf O O O O O O O O Hf O O O Hf O Hf O O Hf O Hf Hf Hf O O O Hf O O Hf Hf O O Hf O O Hf Hf O O O Hf Hf O O Hf Hf O Hf O O O O Hf Hf O O Hf O O O O O O Pa O O O O O Ta Ta O Pa", "tags": "10111100011101110101110110100110100001000111000001010100100100000101011121111211211122212221211122121122112222222211222211212111121121211212122111111111111111", "positions_angstrom": [[4.231, 7.306, 10.378], [4.583, 10.281, 6.121], [8.344, 8.117, 11.79], [6.232, 0.885, 10.569], [8.445, 4.098, 15.421], [8.993, 7.459, 10.458], [7.96, 3.932, 8.507], [3.571, 0.845, 5.363], [2.392, 4.998, 7.625], [0.554, 3.625, 14.464], [5.644, 7.043, 9.597], [5.64, 3.515, 12.97], [2.43, 1.911, 5.88], [1.897, 8.842, 10.968], [4.912, 1.854, 10.429], [3.529, 0.962, 10.13], [4.439, 0.126, 7.724], [0.607, 3.618, 12.854], [9.932, 1.533, 7.379], [8.285, 3.498, 11.671], [7.795, 0.666, 10.976], [4.448, 7.057, 11.974], [4.771, 2.489, 8.902], [1.121, 0.735, 12.814], [3.152, 6.282, 9.719], [3.667, 1.329, 8.526], [3.407, 8.733, 10.308], [2.744, 3.464, 5.452], [8.448, 7.494, 6.678], [5.857, 2.36, 14.067], [1.104, 2.223, 12.22], [3.612, 7.319, 6.408], [1.684, 4.692, 12.275], [7.721, 10.218, 5.94], [0.664, 5.128, 5.759], [2.115, 6.365, 8.457], [6.062, 6.389, 8.147], [4.428, 9.608, 16.8], [2.249, 4.91, 6.0], [8.604, 1.15, 8.233], [9.87, 1.815, 5.776], [4.86, 2.896, 11.658], [0.731, 8.738, 9.817], [7.044, 4.157, 12.454], [9.361, 3.34, 5.438], [0.924, 1.578, 5.311], [7.606, 2.42, 8.048], [9.434, 7.773, 7.956], [8.337, 8.736, 5.638], [10.181, 7.582, 9.359], [4.711, 6.505, 7.286], [8.162, 1.886, 11.976], [7.852, 10.403, 7.552], [8.096, 9.734, 11.631], [9.651, 4.77, 6.182], [9.295, 4.494, 7.754], [0.635, 6.295, 9.112], [6.132, 10.405, 5.594], [3.072, 6.178, 5.352], [2.937, 4.912, 15.323], [4.128, 8.732, 5.822], [7.008, 7.414, 7.372], [8.808, 6.131, 5.848], [6.715, 4.896, 8.136], [2.352, 7.602, 7.418], [8.357, 2.503, 15.017], [8.712, 0.802, 5.196], [8.843, 5.469, 14.652], [2.51, 1.845, 7.507], [8.86, 0.806, 9.763], [6.957, 7.505, 12.258], [8.2, 3.868, 10.104], [8.279, 1.684, 22.624], [2.819, 6.827, 18.571], [8.034, 0.298, 18.307], [10.122, 0.461, 13.377], [3.929, 7.2, 14.478], [8.248, 3.435, 20.669], [4.045, 1.475, 18.944], [4.854, 4.768, 13.662], [0.594, 8.67, 22.697], [4.199, 1.57, 15.919], [7.162, 2.304, 18.051], [1.352, 6.103, 17.532], [4.403, 5.172, 21.154], [8.282, 8.676, 22.633], [8.246, 10.424, 20.677], [1.795, 8.655, 18.587], [5.523, 3.426, 20.857], [3.033, 1.677, 22.636], [8.251, 6.934, 20.668], [7.18, 8.971, 18.281], [0.278, 6.929, 20.868], [3.488, 3.334, 18.415], [9.418, 7.332, 16.75], [9.307, 5.279, 19.078], [3.034, 8.668, 22.624], [6.992, 6.926, 22.25], [2.001, 10.272, 16.714], [9.659, 5.18, 21.155], [6.169, 7.193, 15.454], [9.503, 0.08, 16.991], [6.987, 3.43, 22.25], [2.999, 6.906, 20.676], [8.427, 7.052, 18.54], [6.112, 2.341, 16.06], [9.659, 8.675, 21.167], [2.993, 10.429, 20.679], [2.994, 3.417, 20.67], [3.032, 5.163, 22.63], [9.659, 1.678, 21.162], [0.592, 1.678, 22.692], [0.589, 5.178, 22.688], [6.99, 10.428, 22.258], [5.686, 8.091, 13.679], [6.862, 4.319, 15.805], [0.271, 3.428, 20.871], [1.743, 10.424, 22.267], [5.843, 8.673, 22.681], [0.272, 10.425, 20.884], [8.712, 3.408, 18.562], [4.917, 5.411, 15.699], [5.838, 5.177, 22.679], [2.14, 0.624, 14.062], [8.279, 5.184, 22.62], [1.173, 4.595, 16.164], [5.69, 8.024, 17.305], [1.596, 10.248, 11.667], [4.351, 8.519, 19.029], [1.742, 6.92, 22.26], [3.23, 10.116, 18.408], [9.624, 8.762, 18.978], [4.402, 1.677, 21.16], [1.813, 3.273, 17.486], [5.84, 1.683, 22.683], [9.512, 1.697, 19.052], [4.617, 9.766, 14.03], [4.41, 8.672, 21.157], [0.242, 8.993, 17.249], [5.518, 10.427, 20.873], [1.776, 7.679, 12.093], [1.743, 3.424, 22.258], [5.524, 6.922, 20.859], [3.883, 5.154, 19.12], [9.453, 4.053, 16.735], [-0.186, 9.013, 15.202], [7.398, 9.253, 14.324], [4.114, 6.73, 17.063], [8.662, 0.232, 14.825], [7.054, 0.504, 16.377], [9.666, 4.035, 12.254], [0.888, 6.441, 14.721], [6.701, 6.404, 17.988], [4.812, 3.766, 16.974], [3.454, 0.055, 15.285], [9.73, 7.194, 14.724], [9.424, 7.8, 12.977], [2.763, 6.139, 13.233]]}, "run_times": ["melt and quench of 2 cells with the learned potential PET-MAD, 64 runs (158 atoms): 1,996 to 6,061 s each on 4 vCPUs (AMD EPYC, Intel Xeon).", "r²SCAN relaxation, 128 runs (158 atoms): 222 to 3,724 s each on 16 vCPUs (AMD EPYC, Intel Xeon).", "HSE06 single point, 4 runs (158 atoms): 370 to 707 s each on 16 vCPUs (AMD EPYC, Intel Xeon)."]}